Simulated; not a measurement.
{"formula": "Sc2Pd", "space_group": "P-62m", "property": "electric field gradients and quadrupole couplings", "method": {"name": "r²SCAN", "program": "our DFT code", "known_error": "In our tests on 74 crystals, 83 quadrupole couplings of various elements lay typically 10% from the measured ones, and within 25% four times in five, though small ones can be far off."}, "notes": ["The gradients are for atoms at rest. Vzz is the tensor's principal value of largest size. A coupling is the size of eQVzz/h, for the isotope's tabulated quadrupole moment Q (Stone, IAEA, INDC(NDS)-0833, 2021). A site's number counts its element's sites in the structure's order."], "caution": "Some of these results are doubtful; see the notes after them.", "values": {"sites": {"Sc1": {"Vzz_1e21_V_per_m2": 1.21, "asymmetry": 0.48, "Vzz_axis": "at right angles to c (towards a neighbouring Pd)", "isotope": "45Sc", "quadrupole_coupling_size_MHz": 6.43, "highest_NQR_line_MHz": 1.35}, "Sc2": {"Vzz_1e21_V_per_m2": 1.08, "asymmetry": 0.13, "Vzz_axis": "at right angles to c", "isotope": "45Sc", "quadrupole_coupling_size_MHz": 5.72, "highest_NQR_line_MHz": 1.22}, "Pd1": {"Vzz_1e21_V_per_m2": -5.99, "asymmetry": 0.0, "isotope": "105Pd", "quadrupole_coupling_size_MHz": 95.7, "highest_NQR_line_MHz": 28.7}, "Pd2": {"Vzz_1e21_V_per_m2": -14.2, "asymmetry": 0.0, "isotope": "105Pd", "quadrupole_coupling_size_MHz": 227, "highest_NQR_line_MHz": 68.2}}}, "structure": {"cell": {"a": 6.874, "c": 4.557}, "sites": [["Sc", "3f", 0.4117, 0, 0], ["Sc", "3g", 0.7399, 0, 0.5], ["Pd", "1a", 0, 0, 0], ["Pd", "2d", "1/3", "2/3", 0.5]], "relaxed_in": "r²SCAN", "starting_structure": "a calculated one from the Open Quantum Materials Database"}, "ground_state": {"method": "r²SCAN", "program": "our DFT code", "energy_above_hull_meV_per_atom": 66, "magnetic_order": "none"}, "notes_on_the_results": {"notes": ["The gradient at Pd1 and Pd2 is what is left of large parts that cancel. In our repeats of gradients over 0.3 × 10²¹ V/m² that passed our other checks, our DFT code's and VASP's sizes differed by over a quarter at 3 of 36 sites of Pd and 12 of 55 of Pt.", "At Pd1 and Pd2, a coarser mesh of k-points may change the gradient by up to a quarter, or by 0.04 × 10²¹ V/m² where it is small.", "The remaining notes are on the crystal's structure and ground state.", "The crystal lies 66 meV per atom above another structure of this formula, one from the Materials Project in space group Fd-3m."]}, "run_times": {"this_property": ["Our DFT code, r²SCAN single point with electric field gradients (9 atoms, 2,592 k-points): 12 s on 16 vCPUs (AMD EPYC).", "Our DFT code, r²SCAN single point with electric field gradients (9 atoms, 1,400 k-points): 24 s on 4 vCPUs (AMD EPYC).", "Together these used 4.8 vCPU-minutes."]}}